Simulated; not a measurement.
{"formula": "Ca2IrZn", "space_group": "R3m", "property": "optical response and colour of a metal", "method": {"name": "r²SCAN+rVV10", "program": "dft", "known_error": "In our tests on 21 metals, its reflectance near 633 nm missed the measured one by 4 percentage points in the median, but by 19 to 28 in copper, TiN and AuAl₂, and in an earlier test by 38 in VN."}, "notes": ["The spectrum is that of independent particles, without local fields or spin–orbit coupling. The free electrons' damping isn't calculated, but taken as 0.1 eV. The transitions between bands are smeared by 0.1 eV, and their lifetimes, which would smooth peaks and dips, are left out.", "A reflectance is a flat surface's at normal incidence, and the colour is that of its mirror reflection in daylight. They and ε are means over polarisations. The film is free-standing and has that mean ε, and the sunlight is AM1.5G. The sphere is far smaller than the wavelength, and a value for a range is a mean over photon energy. The dip is the lowest clear local minimum from 390 to 750 nm, and its place is only rough.", "Local fields would change ε most for light polarised perpendicular to its layers.", "The lowest plasmon is taken as the first energy at which ε₁ rises through zero with an ε₂ under 2, or under 5 if that zero is sharp. The strongest peak of energy loss can lie far higher."], "values": {"unscreened_plasma_energy_of_free_electrons_eV": 4.13, "least_unscreened_plasma_energy_over_polarisations_eV": 4.01, "polarisation_of_plasmon_and_onset": "none, as they are those of the mean ε", "lowest_plasmon_eV": 7.3, "interband_onset_eV": null, "reflectance_percent": {"450 nm": 54, "550 nm": 51, "633 nm": 51, "650 nm": 51}, "permittivity_at_633_nm": {"ε1": -2.7, "ε2": 14}, "dip_in_reflectance": {"wavelength_nm": 580, "reflectance_percent": 48}, "interband_ε2": {"0.5 eV": 27, "0.75 eV": 29, "1 eV": 19, "1.25 eV": 17, "1.5 eV": 12, "2 eV": 14, "3 eV": 6.0, "5 eV": 2.7}, "plasmonic_quality_−ε1/ε2_at_633_nm": 0.19, "colour_CIELAB": {"L*": 76, "a*": 0, "b*": -3, "C*": 3}, "sunlight_absorbed_by_an_opaque_piece_percent": 44, "daylight_through_a_10_nm_film_percent": 32, "width_of_hyperbolic_range_eV": 0.0, "absorption_of_a_small_sphere_in_water_um2_per_um3": {"400 to 700 nm": 25, "700 to 1350 nm": 9.9}, "mean_interband_ε2_from_800_to_2500_nm": 21}, "structure": {"cell": {"a": 4.256, "c": 21.052}, "sites": [["Ca", "3a", 0, 0, 0], ["Ca", "3a", 0, 0, 0.1709], ["Ir", "3a", 0, 0, 0.4184], ["Zn", "3a", 0, 0, 0.7523]], "relaxed_in": "r²SCAN+rVV10", "starting_structure": "a calculated one from the Alexandria database"}, "ground_state": {"method": "r²SCAN+rVV10", "program": "dft", "energy_above_hull_meV_per_atom": 72, "magnetic_order": "none"}, "notes_on_the_results": {"notes": ["The free electrons' plasma energy is 4.13 eV (4.0 across c and 4.4 along c). The mean ε₁ first rises through zero at 1.60 eV, but with an ε₂ of 13 that is too damped to count as a plasmon. The lowest zero that is sharp, or has little loss, is the plasmon at 7.30 eV. By axis, the lowest plasmons are: none under 8 eV (a zero at 1.53 eV is too damped) across c and 7.14 eV (a zero at 2.24 eV is too damped) along c.", "Up to 8 eV, the mean ε₂ of the transitions between bands has local peaks of 5.9 at 4.0 eV, 3.3 at 5.8 eV and 2.4 at 7.7 eV. It is already over 1 at 0.3 eV, the lowest energy that is looked at, so no onset is given. A clear window, in which it stays under 1 just above the plasmon, is looked for only where the plasmon lies under 5 eV.", "At 633 nm, by axis, ε is −3.6 + 18i across c and −0.86 + 7.0i along c. Depending on the polarisation, it reflects 56% across c and 39% along c, a contrast of 17 points.", "Between 0.5 and 5 eV, a small sphere of it in water absorbs with its most prominent peak at 4.68 eV, where its cross-section for each volume is 120 μm² per μm³ and ε is −2.5 + 3.1i for the polarisation that absorbs most. The sphere's plasmon needs ε₁ near −3.5 and a small ε₂.", "From 4.67 eV to 6.64 eV, ε₁ is negative for one polarisation and positive for another, and that is the widest of several such stretches. But to count as hyperbolic it has to be larger in size than ε₂ in both, and no such range is 0.05 eV wide. Within that stretch it comes nearest at 5.26 eV, where ε is −1.2 + 2.5i across c and 1.2 + 2.5i along c."]}, "run_times": {"this_property": ["r²SCAN+rVV10 single point with independent-particle optics (4 atoms, 500 k-points, 71 bands, k·p interpolation between the k-points): 89 s on 4 vCPUs (Intel Xeon)."]}}